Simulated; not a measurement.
{"formula": "Ca2CrReO6", "space_group": "P2_1/c", "property": "electric field gradients and quadrupole couplings", "method": {"name": "r²SCAN+U (U = 1 eV on Cr)", "program": "dft", "known_error": "In our tests on 74 crystals, none a known magnet or with a U, 83 quadrupole couplings lay typically 10% from the measured ones, but small ones can be far off, and in four salts with nearly degenerate d orbitals Fe's Mössbauer splittings were mostly 1.6 to 3 times too large."}, "notes": ["The gradients are for atoms at rest. Vzz is the tensor's principal value of largest size. A coupling is the size of eQVzz/h, for the isotope's tabulated quadrupole moment Q (Stone, IAEA, INDC(NDS)-0833, 2021). A site's number counts its element's sites in the structure's order. The gradients are calculated with harder PAW data than usual, which can change the gradients at elements other than Re by about a tenth.", "Spin–orbit coupling is left out, which can move the gradients at and beside Re. In our tests it moved some heavy elements' by next to nothing, and Bi's in Bi₂Se₃ by over half.", "The gradients are those of the magnetic state, whose order, uneven filling of the orbitals or slight distortion can give a site a gradient or an asymmetry that the structure's symmetry forbids. Where it makes a site's atoms differ, the largest is given. An NQR line leaves out the hyperfine field of that order, which would split it.", "The remaining notes are on the crystal's structure and ground state.", "The ground state's two gaps alone don't show whether spin–orbit coupling has inverted the bands.", "The magnetic orders were compared without spin–orbit coupling, which is strong on Re, and can change which is lowest.", "r²SCAN+U can choose the wrong magnetic order, or give one to a crystal that really has none."], "caution": "Some of these results are doubtful; see the notes after them.", "values": {"sites": {"Ca": {"Vzz_1e21_V_per_m2": -1.98, "asymmetry": 0.79, "isotope": "43Ca", "quadrupole_coupling_size_MHz": 1.95, "highest_NQR_line_MHz": 0.39}, "Cr": {"Vzz_1e21_V_per_m2": -1.45, "asymmetry": 0.99, "isotope": "53Cr", "quadrupole_coupling_size_MHz": 5.25, "highest_NQR_line_MHz": 3.02}, "Re": {"Vzz_1e21_V_per_m2": -14.2, "asymmetry": 0.19, "Vzz_axis": "towards a neighbouring O", "isotope": "187Re", "quadrupole_coupling_size_MHz": 667, "highest_NQR_line_MHz": 199}, "O1": {"Vzz_1e21_V_per_m2": 5.42, "asymmetry": 0.82, "isotope": "17O", "quadrupole_coupling_size_MHz": 3.35, "highest_NQR_line_MHz": 0.914}, "O2": {"Vzz_1e21_V_per_m2": 6.36, "asymmetry": 0.32, "isotope": "17O", "quadrupole_coupling_size_MHz": 3.93, "highest_NQR_line_MHz": 1.16}, "O3": {"Vzz_1e21_V_per_m2": 4.87, "asymmetry": 0.57, "isotope": "17O", "quadrupole_coupling_size_MHz": 3.01, "highest_NQR_line_MHz": 0.857}}}, "structure": {"cell": {"a": 5.36, "b": 5.507, "c": 9.306, "beta": 125.23}, "sites": [["Ca", "4e", 0.2388, 0.0477, 0.7502], ["Cr", "2a", 0, 0, 0], ["Re", "2d", 0.5, 0, 0.5], ["O", "4e", 0.1667, 0.204, 0.4592], ["O", "4e", 0.249, 0.7055, 0.4553], ["O", "4e", 0.3328, 0.0218, 0.2527]], "relaxed_in": "r²SCAN+U (U = 1 eV on Cr)", "starting_structure": "a calculated one from the Materials Cloud three-dimensional crystals database, as copied in the data set Massive Atomic Diversity"}, "ground_state": {"method": "r²SCAN+U", "program": "dft", "energy_above_hull_meV_per_atom": 1, "magnetic_order": "ferrimagnetic"}, "notes_on_the_results": {"notes": ["By Löwdin's projections, Re's d orbitals hold 4.84 electrons, and dxy + dx²−y² − (dxz + dyz)/2 − dz² is −0.36, with z along the axis of Vzz. These counts move charge from anions to cations, so they compare only between sites with like neighbours, and to about 0.03 electron. A positive imbalance makes Vzz more positive, but uneven p orbitals, which aren't counted, often outweigh it.", "At Ca, Cr, O1, O2 and O3, a coarser mesh of k-points may change the gradient by up to a quarter, or by 0.04 × 10²¹ V/m² where it is small.", "Where the asymmetry is near 1, Vzz's sign and axis say little.", "The remaining notes are on the crystal's structure and ground state.", "The electrons with a U may settle in several states, and this is the lowest that a search found in this cell.", "The crystal comes out as a metal with its U, which suits insulators: a U favours moments, and an order of charges or orbitals that would open a gap can be missed."]}, "run_times": {"this_property": ["r²SCAN+U single point with electric field gradients, 2 runs (20 atoms, spin-polarised, 800 eV cutoff): 2.0 min (392 k-points) and 23 min (840 k-points) on 16 vCPUs (AMD EPYC).", "r²SCAN+U single point (20 atoms, 392 k-points, spin-polarised): 60 s on 16 vCPUs (AMD EPYC).", "Together these used 6.9 vCPU-hours."]}}